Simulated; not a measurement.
{"formula": "LaY2RhAl3Si2", "space_group": "Amm2", "property": "Bader charges", "method": {"name": "r²SCAN, with Bader's analysis of the density", "program": "our DFT code", "known_error": "In our tests on over 100 crystals, our DFT code's and VASP's mean charges of an element differed by 0.01 e in the median, and by about 0.3 e at most, in perchlorates, where our DFT code's match a calculation with all the electrons."}, "notes": ["Sites are numbered by element in the order of the structure's list, and are given only where an element's atoms differ by 0.05 e or more.", "A Bader charge is not an oxidation state: in a salt it's usually smaller, and in an alloy it also counts how the atoms share the space.", "Our own script averages the atoms' charges, and gives any maximum of the density on a bond between two like atoms of a non-metal or metalloid to those atoms.", "Electrons between the atoms, as in an electride, count as an atom's unless the density has a maximum there."], "structure": {"cell": {"a": 4.291, "b": 12.199, "c": 6.966}, "sites": [["La", "2a", 0, 0, 0], ["Y", "4d", 0, 0.2067, 0.3789], ["Rh", "2a", 0, 0, 0.5734], ["Al", "2b", 0.5, 0, 0.3576], ["Al", "4e", 0.5, 0.1172, 0.6945], ["Si", "4e", 0.5, 0.1728, 0.0835]], "relaxed_in": "r²SCAN", "starting_structure": "a calculated one from the Open Quantum Materials Database"}, "values": {"mean_charges_e": {"La": 1.3, "Y": 1.6, "Rh": -3.1, "Al": 0.98, "Si": -2.17}, "charges_of_unlike_sites_e": {"Al1": 1.07, "Al2": 0.93}, "mean_basin_volumes_Å3": {"La": 21.5, "Y": 15.8, "Rh": 31.4, "Al": 12.9, "Si": 29.7}}, "ground_state": {"method": "r²SCAN", "program": "our DFT code", "energy_above_hull_meV_per_atom": 31, "magnetic_order": "none"}, "run_times": {"this_property": ["Our DFT code, r²SCAN single point with Bader charges (9 atoms, 480 k-points): 37 s on 4 vCPUs (AMD EPYC)."]}}